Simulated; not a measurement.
{"formula": "ZrNbCu", "space_group": "P4/nmm", "property": "orbital make-up of the electronic states", "method": {"name": "r²SCAN, with Löwdin's projections of the states", "program": "our DFT code", "known_error": "In our tests on 61 crystals, our DFT code and VASP agreed within 0.05 eV on a centre and 1 point on a share nine times in ten, but another choice of orbitals often changes a share by 10 to 60% of itself, and typically moves a centre by 0.1 eV, or by 0.3 for an early metal's d and 0.7 for a metal's p."}, "notes": ["Our DFT code projects the states on free atoms' orbitals, made orthogonal by Löwdin's method, and our own script averages over energy, so counts and shares are approximate.", "A shell's centre is the mean energy of the middle 80% of its filled states, over all its element's atoms, and its marks are the means around their 10% and 90% points. Its count includes its share of the bonds, so a formally empty shell has one too.", "Energies are from the Fermi level, and states are counted down to −12 eV, or −17 for Zr 4d and Nb 4d. A shell may have gaps between its marks, so its centre is a mean and needn't be a level. Weight in a distant band can pull a mark far out, and the centre too.", "Densities of states are of both spins, and are converged to about 5%, except beside narrow peaks and in dips. Those at the Fermi level are averaged over about 0.1 eV, so beside a steep edge they take in its tail.", "The rest of the states lies in shells that aren't named, such as most elements' outer s, or in no orbital, as between the atoms. Most metals' empty p shells aren't projected on, so their neighbours' counts and shares take in part of that weight."], "values": {"filled_shells": {"Zr 4d": {"electrons_per_atom": 3.1, "centre_eV": -1.9, "lower_mark_eV": -4.1, "upper_mark_eV": -0.3}, "Nb 4d": {"electrons_per_atom": 4.3, "centre_eV": -1.61, "lower_mark_eV": -3.1, "upper_mark_eV": -0.4}, "Cu 3d": {"electrons_per_atom": 9.7, "centre_eV": -3.33, "lower_mark_eV": -4.1, "upper_mark_eV": -2.4}}, "states_at_the_fermi_level_per_eV_per_atom": 0.84, "mean_states_per_eV_per_atom_in_ranges_from_the_fermi_level": {"−1.5 to 0 eV": 0.96, "−0.3 to 0 eV": 0.88, "0 to 0.3 eV": 0.77, "0 to 1.5 eV": 0.66}, "shares_at_the_fermi_level_percent": {"Zr 4d": 40, "Nb 4d": 38, "Cu 3d": 3, "the rest": 19}, "states_at_the_fermi_level_per_eV_per_atom_of_its_element": {"Zr 4d": 0.99, "Nb 4d": 0.95, "Cu 3d": 0.083}}, "structure": {"origin_choice": 2, "cell": {"a": 3.348, "c": 9.367}, "sites": [["Zr", "2c", 0.25, 0.25, 0.227], ["Nb", "2c", 0.25, 0.25, 0.5797], ["Cu", "2c", 0.25, 0.25, 0.9341]], "relaxed_in": "r²SCAN", "starting_structure": "a calculated one from the Alexandria database"}, "ground_state": {"method": "r²SCAN", "program": "our DFT code", "energy_above_hull_meV_per_atom": 34, "magnetic_order": "none"}, "notes_on_the_results": {"notes": ["Within 1.5 eV of the Fermi level the density of states, per eV and atom and averaged over about 0.1 eV, is highest (1.60) at −1.05 eV. It stays above half of that from −1.33 to −0.53 eV. Within 1.5 eV of the Fermi level it is lowest (0.26) at +0.95 eV."]}, "run_times": {"this_property": ["Our DFT code, r²SCAN single point with density of states (6 atoms, 484 k-points, 2,800-point k-mesh for the density of states): 31 s on 4 vCPUs (AMD EPYC)."]}}